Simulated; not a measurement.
{"formula": "Sc4Ir2ZnGa", "space_group": "R-3m", "property": "optical response and colour of a metal", "method": {"name": "r²SCAN", "program": "dft", "known_error": "In our tests on 21 metals, its reflectance near 633 nm missed the measured one by 4 percentage points in the median, but by 19 to 28 in copper, TiN and AuAl₂, and in an earlier test by 38 in VN."}, "notes": ["The spectrum is that of independent particles, without local fields or spin–orbit coupling. The free electrons' damping isn't calculated, but taken as 0.1 eV. The transitions between bands are smeared by 0.1 eV, and their lifetimes, which would smooth peaks and dips, are left out.", "A reflectance is a flat surface's at normal incidence, and the colour is that of its mirror reflection in daylight. They and ε are means over polarisations. The film is free-standing and has that mean ε, and the sunlight is AM1.5G. The sphere is far smaller than the wavelength, and a value for a range is a mean over photon energy. The dip is the lowest clear local minimum from 390 to 750 nm, and its place is only rough.", "The lowest plasmon is taken as the first energy at which ε₁ rises through zero with an ε₂ under 2, or under 5 if that zero is sharp. The strongest peak of energy loss can lie far higher. Over 8 eV ε₁ often grazes zero, so the plasmon can be many eV wide, and another zero could have counted. Its energy hasn't been tested against measurement."], "structure": {"cell": {"a": 4.617, "c": 22.648}, "sites": [["Sc", "6c", 0, 0, 0.1241], ["Sc", "6c", 0, 0, 0.3742], ["Ir", "6c", 0, 0, 0.2502], ["Zn", "3a", 0, 0, 0], ["Ga", "3b", 0, 0, 0.5]], "relaxed_in": "r²SCAN", "starting_structure": "a calculated one from the Alexandria database"}, "values": {"unscreened_plasma_energy_of_free_electrons_eV": 4.14, "polarisation_of_plasmon_and_onset": "none, as they are those of the mean ε", "lowest_plasmon_eV": 13.75, "interband_onset_eV": null, "reflectance_percent": {"450 nm": 37, "550 nm": 31, "633 nm": 41, "650 nm": 44}, "permittivity_at_633_nm": {"ε1": -0.65, "ε2": 8.6}, "dip_in_reflectance": {"wavelength_nm": 530, "reflectance_percent": 31}, "interband_ε2": {"0.5 eV": 48, "0.75 eV": 35, "1 eV": 36, "1.25 eV": 24, "1.5 eV": 16, "2 eV": 8.2, "3 eV": 12, "5 eV": 14}, "plasmonic_quality_−ε1/ε2_at_633_nm": 0.08, "colour_CIELAB": {"L*": 65, "a*": 10, "b*": -4, "C*": 10}, "sunlight_absorbed_by_an_opaque_piece_percent": 47, "daylight_through_a_10_nm_film_percent": 47, "width_of_hyperbolic_range_eV": 0.0, "absorption_of_a_small_sphere_in_water_um2_per_um3": {"400 to 700 nm": 16, "700 to 1350 nm": 7.4}, "mean_interband_ε2_from_800_to_2500_nm": 31}, "ground_state": {"method": "r²SCAN", "program": "dft", "energy_above_hull_meV_per_atom": 27, "magnetic_order": "none"}, "notes_on_the_results": {"notes": ["The free electrons' plasma energy is 4.14 eV (4.1 across c and 4.2 along c). The mean ε₁ first rises through zero at 2.00 eV, but with an ε₂ of 8.4 that is too damped to count as a plasmon. The lowest zero that is sharp, or has little loss, is the plasmon at 13.75 eV.", "Up to 8 eV, the mean ε₂ of the transitions between bands has a local peak of 18 at 4.1 eV. It is already over 1 at 0.3 eV, the lowest energy that is looked at, so no onset is given. A clear window, in which it stays under 1 just above the plasmon, is looked for only where the plasmon lies under 5 eV.", "Between 0.5 and 5 eV, a small sphere of it in water absorbs with its most prominent peak at 1.96 eV, where its cross-section for each volume is 22 μm² per μm³ and ε is −0.61 + 8.6i. By 5 eV that cross-section has risen further, to 40. The sphere's plasmon needs ε₁ near −3.5 and a small ε₂."]}, "run_times": {"this_property": ["r²SCAN single point with independent-particle optics (8 atoms, 500 k-points, 124 bands, k·p interpolation between the k-points): 67 s on 4 vCPUs (AMD EPYC)."]}}